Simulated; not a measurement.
{"material": "amorphous In₇₆Ga₁₈Zn₆ oxide", "nominal_atomic_percent": {"Ga": 7.29, "In": 30.77, "O": 59.51, "Zn": 2.43}, "how_its_cells_were_made": "The learned potential PET-MAD-S 1.6 cooled 6 melts of about 100 atoms (starting temperature 3000 to 3800 K) at 67 to 220 K/ps, with its pressure corrected to DFT's, to 45% of their starting temperature, and then to 300 K in a few ps. VASP, in r²SCAN+rVV10 without spin, then relaxed each glass's atoms and volume at 0 K. Springs kept the hot anions from pairing. So fast a quench leaves more disorder than a real glass has, and the composition may really crystallise or unmix.", "cell": "Number 4 of 6. One cell's values scatter about the glass's.", "atoms_in_the_cell": {"Ga": 7, "In": 31, "O": 60, "Zn": 3}, "structure": {"method": "A learned potential's quench, last relaxed in r²SCAN+rVV10 by our DFT code.", "cubic_cell_side_angstrom": 10.93, "positions_angstrom": {"Ga": [[6.84, 5.95, 2.32], [10.08, 2.56, 0.73], [1.73, 2.97, 1.92], [10.71, 10.67, 2.01], [0.33, 7.99, 4.05], [7.79, 6.93, 10.23], [5.44, 7.44, 8.23]], "In": [[2.1, 8.24, 1.64], [4.73, 2.85, 8.3], [10.74, 10.74, 9.83], [8.04, 8.79, 2.06], [10.37, 7.76, 7.43], [5.56, 5.23, 5.58], [8.89, 10.18, 4.89], [0.24, 4.78, 5.81], [1.25, 10.56, 6.82], [1.74, 2.63, 9.43], [2.92, 10.79, 3.56], [2.42, 8.5, 9.25], [5.53, 8.26, 4.22], [9.61, 1.59, 7.18], [7.13, 0.91, 1.79], [4.55, 10.66, 7.99], [2.81, 5.44, 4.03], [7.57, 1.88, 9.58], [10.12, 5.47, 2.27], [3.85, 0.66, 0.22], [7.69, 4.67, 7.83], [7.67, 9.86, 7.98], [6.03, 0.72, 5.0], [10.42, 4.85, 8.99], [5.1, 8.71, 0.55], [2.66, 5.37, 7.82], [8.2, 3.43, 4.31], [10.49, 7.87, 10.67], [3.86, 5.19, 0.44], [3.44, 2.55, 5.31], [0.31, 1.75, 4.36]], "O": [[9.04, 3.11, 8.38], [0.13, 3.6, 10.5], [3.49, 1.37, 9.05], [2.0, 7.29, 3.49], [8.52, 5.39, 9.68], [4.07, 9.78, 9.95], [0.33, 6.81, 1.29], [8.24, 6.85, 1.14], [0.38, 9.36, 8.39], [6.07, 7.43, 10.0], [0.72, 8.56, 5.78], [6.32, 6.14, 7.34], [10.78, 3.41, 2.26], [5.39, 1.79, 1.03], [10.47, 0.31, 5.81], [0.03, 0.94, 0.59], [7.09, 3.85, 5.96], [4.39, 1.37, 3.78], [9.92, 3.03, 5.4], [7.77, 0.49, 6.26], [5.58, 4.83, 1.57], [9.38, 8.47, 3.7], [4.27, 6.79, 5.06], [1.89, 6.1, 6.02], [2.08, 0.91, 5.38], [8.98, 0.33, 8.86], [10.39, 6.15, 4.28], [5.98, 7.7, 2.22], [0.58, 6.73, 9.06], [6.91, 9.92, 3.95], [6.32, 0.38, 8.95], [1.03, 4.0, 7.79], [4.5, 4.09, 4.12], [9.54, 0.57, 3.2], [2.59, 4.59, 2.03], [2.51, 2.25, 0.43], [6.41, 3.53, 9.11], [0.63, 1.17, 8.34], [1.25, 9.19, 10.84], [3.32, 4.28, 9.56], [0.97, 9.6, 2.98], [3.45, 7.25, 0.38], [6.94, 2.03, 3.53], [9.62, 5.76, 6.98], [9.69, 9.52, 0.91], [2.92, 9.47, 7.39], [4.82, 1.38, 6.6], [3.66, 7.08, 8.37], [8.25, 4.69, 2.69], [1.64, 3.63, 4.61], [3.6, 9.94, 1.69], [8.85, 8.19, 9.31], [6.81, 10.02, 0.92], [5.84, 9.02, 7.39], [3.96, 9.48, 4.79], [4.0, 4.07, 6.78], [6.96, 6.49, 4.29], [8.7, 8.6, 6.41], [8.34, 2.12, 0.56], [1.55, 1.33, 2.77]], "Zn": [[8.64, 7.01, 5.09], [2.81, 8.07, 5.78], [5.16, 3.03, 2.57]]}}, "density": {"method": "The volume that VASP's r²SCAN+rVV10 gave after the learned potential's quench.", "known_error": "It was 4% from the measured density (root mean square) in 45 oxide glasses and dense films.", "g_per_cm3": 6.62}, "thermal_conductivity": {"method": "Calculated by the harmonic theory of Allen and Feldman, in r²SCAN+rVV10 without spin, by our plane-wave PAW DFT code. That relaxed the cell's atoms again at its volume, to 0.003 eV/Å, and found its force constants by perturbation theory, at 500 eV and Γ. They were interpolated to 4×4×4 wavevectors, with the long-ranged forces of the Born charges. A mode's diffusivity sums its couplings to the others by the heat flux, and we gave that sum's delta function a Gaussian's standard deviation of 0.98 meV, which is four spacings of the lower half of the modes. The modes have Bose–Einstein statistics, and the structure is frozen at every temperature. Anharmonicity, the long free paths of sound waves, any electrons' heat and a film's interfaces are left out.", "known_error": "It usually reads low, and it failed its check on films. For about 55 bulk oxide glasses at room temperature, it gave a median 0.8 of the measured value, and 0.65 to 1.1 for eight in ten. About a quarter of those were measured as diffusivities, which we multiplied by our own heat capacities. For 19 oxide and nitride films the median was 0.8 too, but that range was 0.5 to 1.6, and it predicted the changes between one laboratory's films no better than assuming none. In–Zn and In–Ga–Zn oxides read 0.45 to 0.75, and no oxide of Hf or Zr could be checked. Other temperatures are nearly unchecked, and the cold values can be much lower still, as Si₃N₄'s was at 100 K.", "at_300_k_w_per_m_k": 0.786, "along_x_y_and_z_at_300_k_w_per_m_k": [0.82, 0.805, 0.733], "by_temperature_w_per_m_k": {"100 K": 0.44, "150 K": 0.578, "200 K": 0.675, "250 K": 0.741, "300 K": 0.786, "400 K": 0.84, "500 K": 0.869, "600 K": 0.886}}, "dielectric_response": {"method": "Perturbation theory in r²SCAN+rVV10 by our DFT code, on a shifted 2×2×2 mesh, with the ions' part from the harmonic modes at Γ. One soft mode can dominate that part in a cell.", "known_error": "These weren't themselves checked against measurements. In 356 oxide cells both constants were a median 2% above those of a method in VASP, whose static constant erred by about 25% against measured oxides. That one was 1.6 to 1.8 times too high for five of nine films with much La or Zr, and only 0.4 to 0.6 of the four highest measured constants, those of Nb₂O₅, SrTa₂O₆, LaLuO₃ and a bismuth borate.", "electronic_dielectric_constant": 4.36, "static_dielectric_constant": 16.5, "mean_born_charges_e": {"Ga": 2.97, "In": 3.24, "O": -2.14, "Zn": 2.31}}, "notes_on_the_results": {"remarks": ["1 of the 6 melts showed Bragg peaks at first, and ended amorphous only when cooled again, faster."]}, "run_times": ["r²SCAN+rVV10 relaxation, perturbation theory with a field and Allen–Feldman sums in our DFT code (101 atoms): 733 s on 16 vCPUs (AMD EPYC)."]}